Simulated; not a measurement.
{"formula": "AgCrMo2O8", "space_group": "P-3m1", "property": "Bader charges", "method": {"name": "r²SCAN+U (U = 1 eV on Cr and 2.7 eV on Mo), with Bader's analysis of the density", "program": "our DFT code", "known_error": "In our tests on over 100 crystals, our DFT code's and VASP's mean charges of an element differed by 0.01 e in the median, and by about 0.3 e at most, in perchlorates, where our DFT code's match a calculation with all the electrons."}, "notes": ["Sites are numbered by element in the order of the structure's list, and are given only where an element's atoms differ by 0.05 e or more.", "A Bader charge is not an oxidation state: in a salt it's usually smaller, and in an alloy it also counts how the atoms share the space.", "Our own script averages the atoms' charges, and gives any maximum of the density on a bond between two like atoms of a non-metal or metalloid to those atoms.", "The remaining notes are on the crystal's structure and ground state.", "In our tests on oxides, the gap in r²SCAN with a U missed measured ones by 0.5 eV on average, and was about as often too wide as too narrow.", "r²SCAN+U can choose the wrong magnetic order, or give one to a crystal that really has none."], "values": {"mean_charges_e": {"Ag": 0.77, "Cr": 2.0, "Mo": 2.79, "O": -1.04}, "charges_of_unlike_sites_e": {"O1": -0.94, "O2": -1.08}, "mean_basin_volumes_Å3": {"Ag": 18.4, "Cr": 7.5, "Mo": 10.9, "O": 15.7}}, "structure": {"cell": {"a": 5.656, "c": 6.336}, "sites": [["Ag", "1a", 0, 0, 0], ["Cr", "1b", 0, 0, 0.5], ["Mo", "2d", "1/3", "2/3", 0.2264], ["O", "2d", "1/3", "2/3", 0.9555], ["O", "6i", 0.1604, 0.8396, 0.3151]], "relaxed_in": "r²SCAN+U (U = 1 eV on Cr and 2.7 eV on Mo)", "starting_structure": "a calculated one from the Alexandria database"}, "ground_state": {"method": "r²SCAN+U", "program": "our DFT code", "energy_above_hull_meV_per_atom": 27, "magnetic_order": "antiferromagnetic"}, "run_times": {"this_property": ["Our DFT code, r²SCAN+U single point with Bader charges (24 atoms, 144 k-points, spin-polarised): 71 s on 16 vCPUs (AMD EPYC)."]}}